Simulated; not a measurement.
{"formula": "Rb4Mo5O15(SeO3)2·2H2O", "space_group": "C2", "property": "spin–orbit splittings at the band edges", "method": {"name": "r²SCAN with spin–orbit coupling", "program": "dft", "known_error": "In our tests on 11 semiconductors with no atom heavier than tellurium, r²SCAN's split-off energies were typically 5% under the measured ones (in Carrier and Wei, arXiv:cond-mat/0403409), while its gaps are usually too narrow, and its spin splittings have had only one test against measurement (Sakano et al., arXiv:1205.3005)."}, "notes": ["The bands, and so the gap, were made self-consistent with spin–orbit coupling, with no atom moved.", "Coordinates of k are in the reciprocal axes of the conventional cell.", "The remaining notes are on the crystal's structure and ground state.", "In a wide-gap oxide of Ti, V, Nb, Ta, Mo or W, the gap in r²SCAN is typically 0 to 15% below the measured edge of absorption, by our tests."], "values": {"r²SCAN_gap_without_the_coupling_eV": 3.12, "r²SCAN_gap_with_the_coupling_eV": 3.11, "valence_top_at": "Γ", "conduction_bottom_at": "near k = (0.83, 0, 0.08)", "valence_spin_splitting_meV": 0, "valence_spin_splitting_coefficient_α_eV_Å": "under 0.05", "conduction_spin_splitting_meV": 2, "conduction_spin_splitting_coefficient_α_eV_Å": "under 0.05"}, "structure": {"cell": {"a": 19.811, "b": 10.281, "c": 12.183, "beta": 108.85}, "sites": [["Rb", "4c", 0.0123, 0, 0.2465], ["Rb", "4c", 0.1734, 0.8053, 0.7696], ["Rb", "4c", 0.1805, 0.2109, 0.9186], ["Rb", "4c", 0.1881, 0.761, 0.4149], ["Mo", "2a", 0, 0.3381, 0], ["Mo", "2b", 0, 0.6374, 0.5], ["Mo", "4c", 0.0986, 0.8454, 0.0408], ["Mo", "4c", 0.0991, 0.127, 0.5609], ["Mo", "4c", 0.1444, 0.4432, 0.629], ["Mo", "4c", 0.1464, 0.5338, 0.1071], ["H", "4c", 0.1903, 0.2035, 0.2253], ["H", "4c", 0.1638, 0.2747, 0.3754], ["H", "4c", 0.193, 0.0675, 0.1739], ["H", "4c", 0.1975, 0.395, 0.3369], ["Se", "4c", 0.0074, 0.6193, 0.83], ["Se", "4c", 0.0196, 0.3575, 0.3377], ["O", "2a", 0, 0.894, 0], ["O", "2b", 0, 0.0853, 0.5], ["O", "4c", 0.0339, 0.2355, 0.9197], ["O", "4c", 0.0419, 0.7406, 0.4315], ["O", "4c", 0.0552, 0.311, 0.6296], ["O", "4c", 0.056, 0.5109, 0.9321], ["O", "4c", 0.0568, 0.7542, 0.8582], ["O", "4c", 0.0594, 0.4659, 0.446], ["O", "4c", 0.0596, 0.6658, 0.1158], ["O", "4c", 0.0711, 0.2254, 0.3797], ["O", "4c", 0.0765, 0.5801, 0.633], ["O", "4c", 0.081, 0.4002, 0.1216], ["O", "4c", 0.1167, 0.064, 0.6991], ["O", "4c", 0.1297, 0.9056, 0.1805], ["O", "4c", 0.1303, 0.9549, 0.9637], ["O", "4c", 0.1363, 0.0136, 0.4954], ["O", "4c", 0.1635, 0.7028, 0.0531], ["O", "4c", 0.1651, 0.268, 0.588], ["O", "4c", 0.1862, 0.4382, 0.7752], ["O", "4c", 0.1969, 0.159, 0.1587], ["O", "4c", 0.1902, 0.5487, 0.254], ["O", "4c", 0.2017, 0.5269, 0.5757], ["O", "4c", 0.2048, 0.4467, 0.0581], ["O", "4c", 0.2061, 0.3038, 0.3581]], "relaxed_in": "r²SCAN", "starting_structure": "a measured one from the Crystallography Open Database"}, "ground_state": {"method": "r²SCAN", "program": "dft", "energy_above_hull_meV_per_atom": 1, "magnetic_order": "none"}, "notes_on_the_results": {"notes": ["Without the coupling, neither edge is a threefold level that lies clear of the other bands, so no split-off energy is given.", "Spins at the valence edge: the band's two branches lie within 1 meV of each other. Near Γ they have no splitting that is linear in k, or one with a coefficient under 0.05 eV Å.", "Spins at the conduction edge: the band's two branches lie 2.3 meV apart. The edge lies 0.060 Å⁻¹ from the zone-boundary point k = (1, 0, 0), where time reversal makes them meet, and under 1 meV lower than the band there. Near that point they have no splitting that is linear in k, or one with a coefficient under 0.05 eV Å. The fit gives about 0.020, which is too small to be resolved here."]}, "run_times": {"this_property": ["r²SCAN+SOC single point with band energies (76 atoms, 12 k-points, with a search for the band edges over many further k-points): 22 min on 16 vCPUs (Intel Xeon)."]}}